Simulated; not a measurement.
{"formula": "TaPd5Al2", "space_group": "I4/mmm", "property": "Bader charges", "method": {"name": "r²SCAN, with Bader's analysis of the density", "program": "our DFT code", "known_error": "In our tests on over 100 crystals, our DFT code's and VASP's mean charges of an element differed by 0.01 e in the median, and by about 0.3 e at most, in perchlorates, where our DFT code's match a calculation with all the electrons."}, "notes": ["Sites are numbered by element in the order of the structure's list, and are given only where an element's atoms differ by 0.05 e or more.", "A Bader charge is not an oxidation state: in a salt it's usually smaller, and in an alloy it also counts how the atoms share the space.", "Our own script averages the atoms' charges, and gives any maximum of the density on a bond between two like atoms of a non-metal or metalloid to those atoms.", "Electrons between the atoms, as in an electride, count as an atom's unless the density has a maximum there.", "The values leave out spin–orbit coupling."], "caution": "The crystal's structure or ground state is in some doubt; see the notes after the results.", "values": {"mean_charges_e": {"Ta": 1.54, "Pd": -1.02, "Al": 1.77}, "charges_of_unlike_sites_e": {"Pd1": -0.48, "Pd2": -1.15}, "mean_basin_volumes_Å3": {"Ta": 13.5, "Pd": 18.1, "Al": 6.7}}, "structure": {"cell": {"a": 4.01, "c": 14.615}, "sites": [["Ta", "2a", 0, 0, 0], ["Pd", "2b", 0, 0, 0.5], ["Pd", "8g", 0, 0.5, 0.1322], ["Al", "4e", 0, 0, 0.2538]], "relaxed_in": "r²SCAN", "starting_structure": "a calculated one from the Open Quantum Materials Database"}, "ground_state": {"method": "r²SCAN", "program": "our DFT code", "energy_above_hull_meV_per_atom": 70, "magnetic_order": "ferromagnetic", "kind_of_order_is_decided_in_this_method": false}, "notes_on_the_results": {"notes": ["The remaining notes are on the crystal's structure and ground state.", "The magnetic order is undecided, since the lowest states are too close to rank with confidence. DFT often gives a metal weak moments that the real one lacks, so this one's may not be real."]}, "run_times": {"this_property": ["Our DFT code, r²SCAN single point with Bader charges (8 atoms, 800 k-points, spin-polarised): 50 s on 4 vCPUs (AMD EPYC)."]}}